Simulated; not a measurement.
{"series": "A molecule breaks one of a surface atom's bonds (the etchant: X₂; the proton's relay: none; the surface: Si(100)-(2×1), with one X on each dimer atom; the site: 1; the bond: to *SiX (a dimer bond); the atom's end groups: X; the atom's bonds to the solid: 3; the strain, in %: 2)", "what_changes": "the halogen X", "about": "These values are gathered from the members' own records, and the series may have further members that aren't given here. A pair of members is compared in the methods that have both. The methods disagree on it if two put it in opposite orders, each by more than any stated margin, and it's otherwise too close to tell if one is within that margin. Signs are counted likewise. A percentage is null where the mean size is within the margin. Agreement between methods doesn't show that they're right.", "quantities": [{"quantity": "the reaction energy, in eV", "methods_and_checks": [{"for": ["F"], "about": "Plane-wave PAW DFT on slabs in VASP 6.6.1, with no zero-point terms. A learned potential proposed the structures, r²SCAN+rVV10 converged them, and any other method is a single point on those. Where 17 saddles from the same search were set against experiments, mostly for small molecules on silicon and metals, r²SCAN+rVV10's energy from the gas was off by 0.38 eV on average (70% of their mean size), and too low in 16. Against seven measured activation energies of eliminations from silanes, halodisilanes and germanes in the gas, r²SCAN+rVV10 with zero-point terms was off by 0.18 eV on average (8%), and missed our mark on the changes between like reactions (0.28 eV off, or about 100% of their mean size). On those molecules ωB97M-V (7%) and CCSD(T) (5%) met our marks. The highest step of one atom's removal didn't predict the measured activation energies of eight whole etches of Si and SiO₂, and missed our mark. Three of those, all by halogens or their atoms, had a stage for which no path to a stable product was found, and the other five were off by 0.8 eV on average (about 80%). These checks, and any counts of repeated searches, are from calculations in our DFT code, another code. The quickest 26 of 28 steps that were searched afresh in both codes had the same sort of outcome, though in one a search found only a part of the path. Their r²SCAN+rVV10 barriers and other energies differed by a mean 0.018 eV (under 2%), and by at most 0.05 eV but for two reaction energies (0.13 and 0.28 eV), whose searches probably found different products. The other 2 weren't compared. RPBE has no dispersion term, so can put a state that dispersion binds, as it does a large adsorbed molecule, far too high. The methods' agreement is therefore also counted without it."}, {"for": ["Cl"], "about": "Plane-wave PAW DFT on slabs in VASP 6.6.1, with no zero-point terms. A learned potential proposed the structures, r²SCAN+rVV10 converged them, and any other method is a single point on those. Where 17 saddles from the same search were set against experiments, mostly for small molecules on silicon and metals, r²SCAN+rVV10's energy from the gas was off by 0.38 eV on average (70% of their mean size), and too low in 16. Against seven measured activation energies of eliminations from silanes, halodisilanes and germanes in the gas, r²SCAN+rVV10 with zero-point terms was off by 0.18 eV on average (8%), and missed our mark on the changes between like reactions (0.28 eV off, or about 100% of their mean size). On those molecules ωB97M-V (7%) and CCSD(T) (5%) met our marks. The highest step of one atom's removal didn't predict the measured activation energies of eight whole etches of Si and SiO₂, and missed our mark. Three of those, all by halogens or their atoms, had a stage for which no path to a stable product was found, and the other five were off by 0.8 eV on average (about 80%). These checks, and any counts of repeated searches, are from calculations in our DFT code, another code. The quickest 26 of 28 steps that were searched afresh in both codes had the same sort of outcome, though in one a search found only a part of the path. Their r²SCAN+rVV10 barriers and other energies differed by a mean 0.018 eV (under 2%), and by at most 0.05 eV but for two reaction energies (0.13 and 0.28 eV), whose searches probably found different products. The other 2 weren't compared. RPBE has no dispersion term, so can put a state that dispersion binds, as it does a large adsorbed molecule, far too high. The methods' agreement is therefore also counted without it. A value “on a cluster” is a hybrid's on the slab, corrected to the named method on a cluster that is cut from it, and so isn't independent of that hybrid's."}], "members": [{"member": "F", "note": "Its own record lists a doubt. A search for the etchant's first reaction there has a record of its own.", "r²SCAN+rVV10": -8.64, "HSE06-D3(BJ)": -8.34, "rev-vdW-DF2": -8.09, "RPBE": -7.43}]}]}